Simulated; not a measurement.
{"material": "monolayer WSi₂N₄ on Hf(10-10)", "family": "contacts to monolayer semiconductors", "design": {"channel": "WSi2N4", "contact": "Hf", "face": "(10-10)"}, "method": "r²SCAN+rVV10 with PAW at 420 eV and 0.1 eV of Gaussian smearing relaxes one sheet on a slab at least 6.5 Å thick, from a structure that the learned potential PET-MAD has chosen and relaxed. A metal's values are the mean of two thicknesses. The free sheet's band edges are HSE06's, with spin–orbit shifts from r²SCAN in VASP.", "check_against_measurements": {"summary": "Against published spectra of 18 monolayers on clean conductors (such as those of Bruix et al.), hole barriers were 0.20 eV off (root mean square, and 0.64 at worst), and the change from one channel to another 0.13 eV off, while three monolayer transistors' electron barriers (Xing et al. and Liu et al.) were 0.16 to 0.63 eV under the calculated ones. The change from one contact to another is much less sure: in those spectra it was 0.23 eV off, no better than predicting no change (0.20), and in devices, mostly of thicker flakes that were calculated as one sheet, it was 0.34 eV off against 0.42, a gain that rests on one laboratory's series, with only 5 of 14 large calculated changes measured at half their size or more. One more measured contact gave no result, as its relaxation didn't settle. A later comparison, with one spectrum each of MoSSe, WSSe, PtTe₂, phosphorene, arsenene and PbI₂ (such as that of Sakano et al.), was worse: their hole barriers were 0.38 eV off (0.73 for phosphorene), and a change of channel 0.41 eV, against 0.73 for predicting none. Beyond those, only the dichalcogenides of Mo and W, PtSe₂, InSe and GaSe were compared. The other properties, the metallic compounds and most of the other contacts weren't.", "properties": {"electron barrier": {"bar": "missed, with an error of 0.23 eV in a change of contact in spectra, against 0.20 for predicting no change, though it met the bar in devices and, over all the spectra, for a change of channel", "least_change_taken_as_resolved": "0.45 eV"}, "hole barrier": {"bar": "missed, with an error of 0.23 eV in a change of contact in spectra, against 0.20 for predicting no change, though it met the bar in devices and, over all the spectra, for a change of channel", "least_change_taken_as_resolved": "0.45 eV"}}, "failed": {"a barrier's change between two contacts, against spectra": "an error in a change of 0.23 eV, against a bar of 0.40 and 0.20 for predicting no change, though it beat that against devices"}}, "no_result": "The atoms were still rearranging after 19 steps of relaxation.", "run_times": ["starting structure from the learned potential PET-MAD, 2 runs (168 to 182 atoms): 176 to 205 s each on 16 vCPUs (AMD EPYC).", "r²SCAN+rVV10 relaxation in our DFT code, 6 runs (168 to 182 atoms): 5,419 to 6,246 s each on 60 vCPUs (AMD EPYC, Intel Xeon).", "r²SCAN+rVV10 single point in our DFT code (182 atoms): 1,009 s on 60 vCPUs (Intel Xeon).", "r²SCAN+rVV10 single points on the whole and its two parts in our DFT code (182 atoms): 1,685 s on 60 vCPUs (AMD EPYC)."]}